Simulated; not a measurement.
{"formula": "Na2AuTeI6", "space_group": "P1", "property": "refractive index and optical absorption", "method": {"name": "r²SCAN+rVV10 by independent particles, moved to HSE06's gap, without excitons, local fields, phonons or spin–orbit coupling", "program": "dft", "known_error": "In our test on PbTe, whose gap spin–orbit coupling nearly closes, this method falsely made it a solar cell of 28% efficiency."}, "notes": ["Spin–orbit coupling, which is left out, may change the gap and this spectrum.", "The onsets share the error of HSE06's gap. We have no test on such magnets, and in our tests on 44 magnetic insulators of 3d metals HSE06 missed the measured gap by 0.7 eV on average.", "The remaining notes are on the crystal's structure and ground state.", "The ground state's band edges weren't searched for again with spin–orbit coupling, so its gap with that may be too wide. The ground state's two gaps alone don't show whether spin–orbit coupling has inverted the bands.", "Where the moments lie on non-metals, the gap in r²SCAN+rVV10 can be far narrower than a hybrid functional's.", "r²SCAN+rVV10 can choose the wrong magnetic order, or give one to a crystal that really has none."], "caution": "Some of these results are doubtful; see the notes after them.", "structure": {"cell": {"a": 7.352, "b": 7.86, "c": 8.209, "alpha": 67.27, "beta": 67.73, "gamma": 64.41}, "sites": [["Na", "1a", 0, 0, 0], ["Na", "1a", 0.4497, 0.5136, 0.5105], ["Au", "1a", 0.1621, 0.1654, 0.4611], ["Te", "1a", 0.6597, 0.6669, 0.9666], ["I", "1a", 0.0275, 0.7814, 0.7288], ["I", "1a", 0.2761, 0.5708, 0.1927], ["I", "1a", 0.3823, 0.1012, 0.6799], ["I", "1a", 0.5803, 0.8934, 0.218], ["I", "1a", 0.749, 0.4115, 0.7442], ["I", "1a", 0.9072, 0.2458, 0.2683]], "relaxed_in": "r²SCAN+rVV10", "starting_structure": "a calculated one from the Alexandria database"}, "values": {"refractive_index_at_long_wavelengths": 3.05, "electronic_permittivity": 9.37, "refractive_index_at_589_nm": 3.07, "refractive_index_at_589_nm_by_polarisation": {"at 57° from a": 1.83, "at 26° from b": 3.58, "at 43° from c": 3.79}, "birefringence_at_long_wavelengths": 0.633, "birefringence_at_589_nm": 1.953, "abbe_number": null, "onset_of_direct_absorption_at_1_per_μm_eV": 0.72, "onset_above_band_gap_eV": 0.15, "onset_of_direct_absorption_at_10_per_μm_eV": 0.85, "direct_absorption_at_589_nm_per_μm": 21, "efficiency_of_an_ideal_solar_cell_0.5_μm_thick_by_direct_absorption_percent": 16.2}, "ground_state": {"method": "r²SCAN+rVV10", "program": "dft", "energy_above_hull_meV_per_atom": 98, "magnetic_order": "antiferromagnetic"}, "notes_on_the_results": {"notes": ["Spin–orbit coupling takes much of r²SCAN+rVV10's gap, so this spectrum, which lacks it, may be far from the real one.", "Every transition is moved up by 0.32 eV, which makes the least direct gap 0.72 eV, as in HSE06. The band gap in HSE06 is 0.57 eV, and without phonons nothing is absorbed between the two.", "The transition across r²SCAN+rVV10's least direct gap is weak: its Kane energy 2|p|²/m is 0.30 eV, as a mean over polarisations. The first transition at that point whose mean Kane energy is 1 eV or more lies 1.15 eV higher.", "The polarisations' onsets lie close together: their spread, from where one reaches 1 per μm to where all do, is 0.05 eV.", "Up to 8 eV, the mean ε₂, smoothed by 0.1 eV, has peaks of 9.0 at 0.9 eV, 7.4 at 2.5 eV and 4.9 at 7.8 eV.", "Light of 589 nm lies above the direct gap, so the index there is the real part of a complex one, which we haven't tested and which can change fast with the wavelength. The mean index doesn't rise from 656 nm to 486, where it is 2.95 and 2.49, so it has no Abbe number.", "The mean indices, the absorption, its onsets and the efficiency are from n and k averaged over the three principal polarisations, whose permittivities are the eigenvalues of the complex tensor. The electronic permittivity is the mean of those eigenvalues in the static limit, and so needn't be the mean index squared. At 589 nm the three polarisations have indices of 1.86, 3.58 and 3.76, and coefficients 4πk/λ of 32, 20 and 11 per μm. The principal polarisations aren't all linear here, so their indices differ from those of linear ones, which give the birefringence. Where the polarisations differ much, a real film or powder can be far from their mean, depending on its grains' size and orientation.", "Sunlight (AM1.5G) offers 63.9 mA/cm² above the band gap of 0.57 eV, of which a film 500 nm thick on a mirror, with no reflection at its front, absorbs 58.5 by direct transitions. With only the radiative loss of a perfect absorber with that gap, a film's efficiency would be 16.2%.", "In a magnet one shift for all transitions is crude, and those within an ion's own shell, which colour many such crystals, are missing. Local fields, which are strong in a molecule or a molecular ion, would lower the index most along its bonds, and can halve the birefringence. If p, d or f levels of Au, Te and I form a band edge, spin–orbit coupling mixes them, which can brighten a weak or forbidden transition, though not one that parity forbids.", "Where absorption is strong near so narrow a direct gap, a small error in that gap changes the index greatly, even at long wavelengths. So the index, the permittivity and any birefringence may be far off."]}, "run_times": {"this_property": ["HSE06 single point with band energies, 2 runs (20 atoms, 12 k-points, spin-polarised): 2.4 min (bands at 7 k-points) and 3.6 min (bands at 8 k-points) on 32 vCPUs (Intel Xeon).", "r²SCAN+rVV10 single point with independent-particle optics (20 atoms, 72 k-points, 36-point k-mesh for the optics, 283 bands, k·p interpolation between the k-points, spin-polarised): 7.4 min on 16 vCPUs (Intel Xeon).", "r²SCAN+rVV10 single point with independent-particle optics (20 atoms, 72 k-points, 1 k-point for the optics, 28 empty bands, spin-polarised): 7.6 min on 16 vCPUs (Intel Xeon).", "Together these used 7.2 vCPU-hours."]}}